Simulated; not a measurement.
{"formula": "BaCu2S2", "space_group": "P-3m1", "property": "spin–orbit splittings at the band edges", "method": {"name": "r²SCAN with spin–orbit coupling", "program": "dft", "known_error": "In our tests on 11 semiconductors with no atom heavier than tellurium, r²SCAN's split-off energies were typically 5% under the measured ones (in Carrier and Wei, arXiv:cond-mat/0403409), while its gaps are usually too narrow, and its spin splittings have had only one test against measurement (Sakano et al., arXiv:1205.3005)."}, "notes": ["The bands, and so the gap, were made self-consistent with spin–orbit coupling, with no atom moved.", "The crystal has an inversion, which with time reversal keeps every level twofold, so no band's spins are split.", "The remaining notes are on the crystal's structure and ground state.", "r²SCAN puts Cu's and Ag's filled d levels too high, so such a compound's gap is typically 0.6 to 1.1 eV too narrow, and can close."], "values": {"r²SCAN_gap_without_the_coupling_eV": 1.15, "r²SCAN_gap_with_the_coupling_eV": 1.13, "valence_top_at": "Γ", "conduction_bottom_at": "L", "valence_spin_splitting_meV": 0, "valence_spin_splitting_coefficient_α_eV_Å": 0, "conduction_spin_splitting_meV": 0, "conduction_spin_splitting_coefficient_α_eV_Å": 0}, "measured": ["Measured on BaCu2S2 (phase not stated): band gap 2.3 eV.", "Measured on BaCu2S2 (α, Pnma): band gap 2.3 eV."], "structure": {"cell": {"a": 4.042, "c": 7.097}, "sites": [["Ba", "1a", 0, 0, 0], ["Cu", "2d", "1/3", "2/3", 0.3769], ["S", "2d", "1/3", "2/3", 0.7118]], "relaxed_in": "r²SCAN", "starting_structure": "a calculated one from the Open Quantum Materials Database"}, "ground_state": {"method": "r²SCAN", "program": "dft", "energy_above_hull_meV_per_atom": 93, "magnetic_order": "none"}, "notes_on_the_results": {"notes": ["Without the coupling, the valence edge at Γ has three levels within 135 meV. With it, the second pair of levels there lies 26 meV lower than the first, and the third 151 meV lower. The closest fit to one threefold level has a split-off energy of 37 meV. That doesn't count as a value, since unrelated levels can fit so small an energy by chance.", "Without the coupling, the conduction edge isn't a threefold level that lies clear of the other bands, so it gets no split-off energy.", "The remaining notes are on the crystal's structure and ground state.", "The crystal lies 93 meV per atom above another structure of this formula, one from our own calculations in space group P2_1/c.", "Another structure of this formula, a measured one (COD 1521193) in space group Pnma, lies 83 meV per atom below the crystal."]}, "run_times": {"this_property": ["r²SCAN+SOC single point with band energies (5 atoms, 144 k-points, with a search for the band edges over many further k-points): 6 s on 16 vCPUs (Intel Xeon)."]}}